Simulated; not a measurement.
{"material": "amorphous SiO₂/largely crystalline HfO₂ with an oxide layer of 75% Tc and 25% Be", "family": "dipole layers between amorphous silica and largely crystalline hafnia", "design": {"dopant": "Be", "codopant": "Tc", "share": 75}, "added_cations_1e14_per_cm2": {"Be": 1.81, "Tc": 5.44}, "method": "Learned potentials made this structure. NEP89 quenched the two films, and PET-MAD relaxed them, and then, with every mass set to 25 u, melted the middle of the stack at 5000 K, held it at 3200 K for 4.5 ps, cooled it to 1400 K in 9 ps and then to 100 K, and relaxed it. r²SCAN at 500 eV (PAW, Γ point, dipole correction) then relaxed it for up to 12 steps, towards 0.12 eV/Å. Atoms tagged 0 stayed where the potentials put them, and those tagged 2 moved as one body. The undoped stacks' and crystalline oxides' values were calculated beforehand in the DFT code, with the same PAW files. A threshold shift is the vacuum step of a blank, which is the same stack with a layer of HfO₂, less this stack's. In trials with Tc alone, no chain of bonds joined the silica to the hafnia in 8 of 11 cells. The shift of such a cell is that of two separate faces with the oxide between them, and not of a bonded gate stack.", "check_against_measurements": "This method missed its check: for six elements, differences between mean shifts were 0.32 V off, where 0.25 was allowed and predicting no change gives 0.44. That supports a large change's direction, and not its size. The other quantities are unchecked. No measured shift was compared for Be. No measured shift was compared for Tc.", "limits": "There is no silicon channel, gate metal or fixed charge, and the layer was put at the interface by hand. The potentials have no explicit long-range electrostatics. PET-MAD's energies favour large dipoles more than r²SCAN's do, so it probably exaggerates differences between layers. The slab's free faces can set its gap. The melt's height is fixed by an assumed volume for each oxide, which the added thickness mostly repeats.", "note": "This is one small glass. Its step scatters from glass to glass by 0.6 to 1.2 V, depending on the layer, so only the mean of many is a prediction. A state's shares are as the DFT code divides it among the atoms, and another division would give other shares.", "zero_of_the_shifts": "The blank only adds HfO₂ to HfO₂, which should shift nothing, yet its vacuum step lies 0.26 ± 0.05 V from that of the stack with no layer, for an unknown cause. So the zero of these shifts is unsure by about that much, and those from the blank were mostly more negative than the measured ones.", "r2SCAN": {"vacuum_step_hafnia_less_silica_eV": 1.388, "slab_gap_eV": 0.74, "highest_filled_state_shares": {"Si": 0.0, "O": 0.94, "Hf": 0.04, "Be": 0.01, "Tc": 0.0}, "lowest_empty_state_shares": {"Si": 0.01, "O": 0.49, "Hf": 0.01, "Be": 0.0, "Tc": 0.5}, "threshold_shift_V": -2.655, "largest_force_left_eV_per_angstrom": 0.215, "dopants": {"Be": {"effective_coordination_number": 3.38, "oxygen_bond_angstrom": 1.576, "share_of_its_oxygens_on_Si": 0.43, "share_of_its_oxygens_on_Hf": 0.43}, "Tc": {"effective_coordination_number": 3.84, "oxygen_bond_angstrom": 1.713, "share_of_its_oxygens_on_Si": 0.17, "share_of_its_oxygens_on_Hf": 0.12}}, "Si_O_Si_bridges": 44, "oxygens_on_one_Si": 7, "O_O_bonds": 0}, "structure_from_the_learned_potentials": {"cell_angstrom": [10.5, 10.5, 31.0], "elements": "Si O Si O O O O O O Si O O Si O O O Si O O O Si O O O Si O O O O O Si O Si Si Si Si Si Si O O O O O Si Si O O O Si O O Si O Si Si O O Si O Si O O O O Si O O O O O Si O O O O Hf O O O O Hf O O Hf O Hf Hf O O O O O Hf O Hf O Hf O Hf Hf Hf O Hf O Hf O Hf O Hf O O Hf O O Hf O Hf O O O O O O Hf Hf Hf Hf O O O O Hf O O O O O O O O O Hf O O O O O O O O Be Tc O Tc O O O O Be Tc O O O Tc O Tc Tc O O O O O O O O", "tags": "1101011001111011100000001111101011110001110010010010100110011011100100011222211212221212111121121112121222112221121122111211122112222222111122121111111111111111111111111111111", "positions_angstrom": [[9.142, 10.442, 10.878], [0.159, 0.312, 11.092], [9.562, 9.841, 6.378], [10.04, 6.321, 10.229], [8.583, 8.67, 5.77], [8.954, 3.836, 10.148], [1.905, 1.99, 11.917], [3.155, 3.699, 7.933], [9.185, 4.072, 5.673], [3.696, 5.697, 11.354], [2.332, 0.314, 9.764], [6.548, 9.938, 9.836], [7.38, 8.564, 9.554], [2.905, 9.26, 7.665], [3.746, 8.716, 10.177], [6.686, 5.055, 9.759], [2.518, 9.272, 9.248], [1.441, 1.63, 7.368], [7.373, 2.01, 5.852], [2.531, 6.176, 7.383], [7.741, 3.559, 6.304], [5.068, 5.57, 7.662], [2.299, 7.861, 5.442], [6.284, 1.317, 8.124], [1.737, 0.518, 11.273], [1.401, 3.17, 9.708], [9.052, 8.916, 9.895], [5.28, 5.739, 11.791], [8.733, 2.841, 15.952], [8.574, 0.166, 7.394], [9.073, 9.507, 15.886], [7.752, 3.458, 7.959], [3.439, 8.591, 11.783], [7.476, 3.682, 9.518], [9.5, 5.018, 11.097], [6.893, 1.035, 9.597], [7.122, 0.737, 6.867], [2.515, 6.272, 5.765], [0.587, 4.054, 7.388], [10.254, 8.196, 12.077], [5.825, 8.682, 15.507], [3.557, 5.718, 9.743], [2.121, 0.061, 5.464], [1.067, 1.28, 5.799], [6.736, 5.949, 11.1], [4.037, 5.784, 5.288], [10.129, 0.573, 5.465], [1.172, 8.398, 9.69], [3.575, 5.255, 8.217], [0.416, 9.106, 6.889], [3.792, 4.409, 15.879], [7.108, 8.424, 6.468], [0.273, 4.306, 11.836], [5.492, 5.781, 6.102], [1.964, 9.177, 6.339], [8.5, 1.013, 9.88], [4.188, 3.749, 18.573], [1.657, 3.068, 8.105], [7.347, 8.009, 8.028], [1.598, 3.48, 11.301], [6.896, 7.496, 10.633], [6.373, 9.893, 6.309], [2.972, 7.033, 11.975], [2.881, 4.366, 11.769], [10.378, 7.875, 10.538], [0.985, 2.749, 5.09], [1.237, 5.369, 5.217], [6.568, 2.498, 10.248], [6.233, 7.219, 5.836], [6.572, 4.59, 5.776], [0.334, 4.105, 5.787], [3.124, 8.253, 15.171], [0.432, 2.256, 18.196], [2.313, 8.193, 24.089], [0.55, 3.259, 25.904], [4.062, 7.079, 24.376], [5.808, 5.672, 23.89], [9.383, 3.954, 20.03], [3.982, 1.591, 22.201], [7.566, 0.452, 25.841], [5.786, 0.292, 21.736], [4.058, 3.263, 25.902], [0.557, 0.45, 25.847], [4.056, 1.828, 24.378], [4.95, 6.364, 14.409], [0.562, 7.076, 24.383], [9.312, 5.502, 21.646], [7.554, 3.262, 25.9], [7.369, 4.198, 21.605], [9.283, 8.762, 20.382], [0.665, 1.573, 22.271], [7.337, 3.223, 18.42], [9.304, 4.412, 25.477], [7.026, 8.274, 18.277], [5.822, 5.488, 21.842], [2.3, 0.416, 23.892], [9.253, 10.439, 21.79], [4.116, 9.564, 22.141], [7.711, 2.617, 20.358], [2.304, 4.411, 25.478], [2.318, 0.17, 21.779], [5.806, 2.944, 24.082], [0.755, 8.044, 20.451], [4.055, 5.703, 25.844], [0.552, 1.826, 24.375], [4.068, 8.511, 25.904], [7.392, 7.957, 20.451], [0.567, 6.879, 22.252], [5.807, 4.413, 25.472], [7.562, 8.512, 25.902], [5.813, 8.196, 24.081], [4.067, 8.114, 20.732], [2.52, 6.803, 20.328], [9.305, 5.672, 23.897], [2.199, 5.43, 21.729], [2.137, 3.993, 20.278], [9.315, 9.664, 25.473], [9.316, 8.194, 24.089], [0.426, 4.26, 22.087], [2.256, 1.496, 20.207], [7.546, 1.5, 22.191], [0.567, 8.508, 25.91], [1.79, 5.18, 17.564], [3.841, 2.777, 20.408], [0.535, 2.792, 20.646], [7.557, 1.828, 24.371], [5.815, 9.661, 25.472], [7.588, 6.8, 22.251], [5.624, 6.786, 20.345], [5.81, 0.419, 23.89], [7.553, 5.704, 25.849], [7.562, 7.079, 24.377], [4.059, 0.452, 25.846], [2.303, 2.94, 24.092], [9.311, 0.418, 23.886], [2.298, 5.668, 23.894], [0.593, 9.538, 21.942], [8.182, 6.191, 19.882], [4.044, 6.808, 22.334], [0.026, 6.143, 20.039], [0.556, 5.701, 25.854], [2.314, 9.661, 25.478], [4.185, 4.324, 21.667], [9.304, 2.946, 24.084], [9.394, 1.418, 20.414], [2.372, 0.568, 17.174], [6.956, 4.955, 16.188], [5.101, 10.402, 17.636], [7.702, 10.206, 16.464], [8.132, 5.544, 11.898], [9.372, 5.42, 19.202], [6.669, 9.945, 17.966], [7.43, 9.498, 21.922], [0.116, 6.88, 17.052], [4.712, 8.762, 12.797], [9.099, 8.983, 14.432], [1.162, 7.708, 18.126], [9.381, 8.22, 16.878], [9.232, 8.999, 12.947], [7.27, 3.355, 16.63], [0.721, 6.691, 15.513], [2.4, 9.806, 12.157], [7.481, 0.506, 19.028], [0.763, 0.684, 17.601], [5.72, 1.899, 20.344], [4.65, 8.003, 14.515], [3.492, 4.949, 17.436], [4.237, 6.457, 17.62], [2.452, 9.27, 20.239], [5.674, 9.399, 20.093], [0.407, 10.066, 18.814], [6.031, 2.361, 16.061], [9.635, 5.542, 17.589], [10.241, 0.153, 16.175], [8.372, 10.046, 12.184]]}, "structure_after_r2SCAN": {"cell_angstrom": [10.5, 10.5, 31.0], "elements": "Si O Si O O O O O O Si O O Si O O O Si O O O Si O O O Si O O O O O Si O Si Si Si Si Si Si O O O O O Si Si O O O Si O O Si O Si Si O O Si O Si O O O O Si O O O O O Si O O O O Hf O O O O Hf O O Hf O Hf Hf O O O O O Hf O Hf O Hf O Hf Hf Hf O Hf O Hf O Hf O Hf O O Hf O O Hf O Hf O O O O O O Hf Hf Hf Hf O O O O Hf O O O O O O O O O Hf O O O O O O O O Be Tc O Tc O O O O Be Tc O O O Tc O Tc Tc O O O O O O O O", "tags": "1101011001111011100000001111101011110001110010010010100110011011100100011222211212221212111121121112121222112221121122111211122112222222111122121111111111111111111111111111111", "positions_angstrom": [[9.139, 10.341, 11.01], [0.164, 0.246, 11.084], [9.562, 9.841, 6.378], [10.006, 6.265, 10.158], [8.583, 8.67, 5.77], [8.925, 3.785, 10.163], [1.879, 1.967, 11.901], [3.155, 3.699, 7.933], [9.185, 4.072, 5.673], [3.698, 5.678, 11.365], [2.315, 0.283, 9.761], [6.513, 9.899, 9.828], [7.359, 8.527, 9.572], [2.905, 9.26, 7.665], [3.721, 8.67, 10.145], [6.664, 5.023, 9.768], [2.497, 9.245, 9.241], [1.441, 1.63, 7.368], [7.373, 2.01, 5.852], [2.531, 6.176, 7.383], [7.741, 3.559, 6.304], [5.068, 5.57, 7.662], [2.299, 7.861, 5.442], [6.284, 1.317, 8.124], [1.732, 0.482, 11.281], [1.396, 3.168, 9.7], [9.017, 8.856, 9.959], [5.276, 5.685, 11.819], [9.807, 2.614, 16.416], [8.574, 0.166, 7.394], [10.164, 9.311, 16.018], [7.752, 3.458, 7.959], [3.471, 8.576, 11.764], [7.452, 3.653, 9.523], [9.487, 4.988, 11.08], [6.882, 0.991, 9.614], [7.122, 0.737, 6.867], [2.515, 6.272, 5.765], [0.587, 4.054, 7.388], [10.414, 8.078, 12.03], [6.498, 9.237, 14.952], [3.562, 5.712, 9.746], [2.121, 0.061, 5.464], [1.067, 1.28, 5.799], [6.72, 5.911, 11.116], [4.037, 5.784, 5.288], [10.129, 0.573, 5.465], [1.143, 8.351, 9.593], [3.575, 5.255, 8.217], [0.416, 9.106, 6.889], [4.82, 4.074, 16.081], [7.108, 8.424, 6.468], [0.268, 4.296, 11.814], [5.492, 5.781, 6.102], [1.964, 9.177, 6.339], [8.454, 0.916, 10.03], [5.262, 3.413, 18.771], [1.657, 3.068, 8.105], [7.347, 8.009, 8.028], [1.589, 3.46, 11.302], [6.841, 7.45, 10.616], [6.373, 9.893, 6.309], [3.012, 7.022, 11.99], [2.875, 4.345, 11.754], [10.396, 7.804, 10.492], [0.985, 2.749, 5.09], [1.237, 5.369, 5.217], [6.55, 2.462, 10.236], [6.233, 7.219, 5.836], [6.572, 4.59, 5.776], [0.334, 4.105, 5.787], [3.784, 8.881, 15.351], [1.542, 2.054, 18.472], [3.499, 7.951, 24.396], [1.736, 3.018, 26.211], [5.248, 6.838, 24.682], [6.994, 5.431, 24.196], [10.578, 3.723, 20.302], [5.159, 1.364, 22.491], [8.752, 0.211, 26.147], [6.99, 0.079, 22.04], [5.244, 3.022, 26.209], [1.743, 0.209, 26.153], [5.242, 1.587, 24.684], [5.363, 6.771, 14.603], [1.748, 6.835, 24.689], [10.506, 5.265, 21.962], [8.74, 3.021, 26.206], [8.582, 3.994, 21.933], [10.507, 8.57, 20.656], [1.802, 1.306, 22.555], [8.382, 3.202, 18.814], [10.491, 4.17, 25.784], [8.344, 8.006, 18.615], [7.023, 5.285, 22.154], [3.487, 0.174, 24.199], [10.469, 10.233, 22.099], [5.338, 9.338, 22.383], [8.894, 2.426, 20.687], [3.49, 4.17, 25.784], [3.504, -0.073, 22.08], [6.992, 2.702, 24.389], [1.941, 7.799, 20.792], [5.241, 5.462, 26.15], [1.738, 1.584, 24.682], [5.254, 8.27, 26.21], [8.624, 7.734, 20.766], [1.765, 6.634, 22.555], [6.993, 4.172, 25.778], [8.748, 8.27, 26.208], [6.999, 7.954, 24.387], [5.264, 7.876, 20.997], [3.726, 6.565, 20.622], [10.491, 5.43, 24.203], [3.398, 5.194, 22.029], [3.328, 3.747, 20.603], [10.501, 9.423, 25.78], [10.502, 7.952, 24.395], [1.608, 4.013, 22.385], [3.431, 1.256, 20.514], [8.741, 1.289, 22.492], [1.753, 8.267, 26.216], [2.888, 4.896, 17.84], [5.023, 2.533, 20.712], [1.713, 2.555, 20.947], [8.744, 1.586, 24.678], [7.001, 9.42, 25.779], [8.784, 6.585, 22.556], [6.843, 6.587, 20.646], [6.996, 0.178, 24.196], [8.739, 5.463, 26.156], [8.748, 6.837, 24.683], [5.245, 0.211, 26.152], [3.489, 2.698, 24.399], [10.497, 0.177, 24.192], [3.484, 5.426, 24.2], [1.789, 9.286, 22.271], [9.406, 5.963, 20.208], [5.243, 6.586, 22.619], [1.25, 5.904, 20.338], [1.742, 5.459, 26.161], [3.5, 9.42, 25.784], [5.411, 4.104, 21.911], [10.49, 2.705, 24.39], [10.545, 1.174, 20.672], [3.43, 0.488, 17.264], [7.808, 4.522, 16.371], [6.176, 9.799, 17.824], [8.731, 9.717, 16.673], [8.131, 5.527, 11.88], [10.589, 5.206, 19.516], [7.776, 9.613, 18.268], [8.629, 9.293, 22.205], [1.347, 6.596, 17.216], [4.813, 8.828, 12.636], [10.089, 9.083, 14.479], [2.349, 7.439, 18.295], [10.669, 7.937, 16.792], [9.644, 8.96, 13.073], [8.291, 3.049, 17.039], [2.043, 6.252, 15.735], [2.422, 9.777, 12.142], [8.527, 0.397, 19.093], [1.849, 0.519, 17.795], [6.918, 1.678, 20.655], [5.125, 8.421, 14.45], [4.585, 4.626, 17.648], [5.366, 6.109, 17.829], [3.616, 9.031, 20.536], [6.916, 9.213, 20.302], [1.628, 9.859, 18.986], [7.176, 1.843, 16.638], [10.799, 5.375, 17.859], [11.25, 0.001, 16.41], [8.55, 9.875, 12.379]]}, "run_times": ["melt and quench of 2 cells with the learned potential PET-MAD, 64 runs (175 atoms): 2,237 to 7,540 s each on 4 vCPUs (AMD EPYC, Intel Xeon).", "r²SCAN relaxation, 126 runs (175 atoms): 213 to 1,659 s each on 16 vCPUs (AMD EPYC, Intel Xeon).", "HSE06 single point, 3 runs (175 atoms): 982 to 1,616 s each on 16 vCPUs (AMD EPYC, Intel Xeon)."]}